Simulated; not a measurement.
{"formula": "Si3As4", "space_group": "P-43m", "property": "phonon spectrum", "method": {"name": "harmonic phonons by finite displacements in r²SCAN", "program": "The DFT code for the forces and phonopy 4.13 for the interpolation, with our own scripts for the force constants and sums", "known_error": "In our tests of r²SCAN on insulators without moments, the highest optical frequency at Γ, without any longitudinal shift, was typically 1.3% from the measured one (91 crystals) and the entropy at 298 K 1.2% (62), with nine in ten within about 6 and 4%, but one soft polar mode was 30% too low."}, "notes": ["The force constants are from frozen waves at 5 distinct wavevectors, on a superlattice that is at least 15 Å across.", "The LO–TO splitting is from Born charges and ε∞ found by perturbation theory with r²SCAN.", "The optical frequencies at Γ are without the shift of the longitudinal modes.", "The sums over the modes are given whether or not the crystal survives to each temperature, and leave out anharmonicity and thermal expansion.", "An instability between the calculated wavevectors could be missed, as could a weak one to a uniform strain.", "The Debye temperature is that of a Debye spectrum with the same mean frequency, and can lie far from the usual one, which rests on the sound waves.", "The dispersion's lines are in the reciprocal axes of the conventional cell, and run from Γ up to the wave that doubles the primitive cell. A point with * is interpolated, which is least sure for the lowest branches, and can make a real mode imaginary. At ζ = 0 the longitudinal modes have their shift for that direction."], "values": {"has_imaginary_modes": false, "highest_frequency_cm-1": 436, "optical_frequencies_at_gamma_cm-1": [104, 104, 104, 132, 132, 132, 200, 223, 223, 329, 329, 329, 354, 354, 354, 431, 431, 431], "highest_longitudinal_frequency_at_gamma_cm-1": 436, "frequencies_at_zone_boundary_cm-1": {"R": [55, 55, 55, 92, 92, 92, 100, 100, 194, 218, 218, 218, 321, 321, 368, 396, 396, 396, 402, 402, 402], "M": [76, 89, 89, 120, 120, 122, 123, 161, 171, 176, 193, 193, 318, 329, 341, 365, 377, 377, 383, 397, 397], "X": [80, 80, 94, 94, 114, 144, 148, 148, 170, 177, 183, 201, 324, 324, 338, 354, 371, 371, 378, 378, 434]}, "dispersion_cm-1": {"(ζ, 0, 0)": {"ζ = 0": [0, 0, 0, 104, 104, 104, 132, 132, 132, 200, 223, 223, 329, 329, 338, 354, 354, 354, 431, 431, 436], "ζ = 1/8*": [25, 25, 41, 105, 105, 109, 133, 133, 135, 197, 220, 221, 328, 328, 338, 354, 354, 354, 426, 426, 436], "ζ = 1/4*": [49, 49, 77, 105, 105, 122, 138, 138, 144, 190, 210, 214, 326, 326, 338, 354, 355, 355, 413, 413, 435], "ζ = 3/8*": [69, 69, 100, 100, 104, 137, 145, 145, 158, 180, 196, 206, 324, 324, 338, 354, 361, 361, 394, 394, 435], "ζ = 1/2": [80, 80, 94, 94, 114, 144, 148, 148, 170, 177, 183, 201, 324, 324, 338, 354, 371, 371, 378, 378, 434]}, "(ζ, ζ, 0)": {"ζ = 0": [0, 0, 0, 104, 104, 104, 132, 132, 132, 200, 223, 223, 329, 329, 338, 354, 354, 354, 431, 431, 436], "ζ = 1/8*": [28, 37, 60, 105, 106, 112, 135, 135, 139, 195, 217, 218, 327, 328, 338, 353, 355, 356, 422, 427, 431], "ζ = 1/4*": [52, 72, 98, 104, 110, 119, 140, 146, 160, 182, 202, 204, 324, 326, 339, 351, 359, 365, 405, 414, 416], "ζ = 3/8*": [71, 95, 96, 104, 117, 126, 132, 162, 165, 179, 192, 194, 320, 327, 340, 355, 367, 385, 392, 397, 399], "ζ = 1/2": [76, 89, 89, 120, 120, 122, 123, 161, 171, 176, 193, 193, 318, 329, 341, 365, 377, 377, 383, 397, 397]}, "(ζ, ζ, ζ)": {"ζ = 0": [0, 0, 0, 104, 104, 104, 132, 132, 132, 200, 223, 223, 329, 329, 338, 354, 354, 354, 431, 431, 436], "ζ = 1/8*": [36, 36, 74, 102, 111, 111, 138, 138, 142, 192, 215, 215, 327, 327, 339, 354, 354, 357, 422, 422, 427], "ζ = 1/4": [63, 63, 90, 107, 107, 113, 148, 148, 170, 183, 200, 200, 323, 323, 344, 362, 362, 370, 406, 406, 410], "ζ = 3/8*": [68, 69, 69, 95, 95, 104, 116, 116, 186, 208, 211, 211, 322, 322, 358, 386, 386, 387, 398, 398, 403], "ζ = 1/2": [55, 55, 55, 92, 92, 92, 100, 100, 194, 218, 218, 218, 321, 321, 368, 396, 396, 396, 402, 402, 402]}}, "density_of_states": {"bin_width_cm-1": 25, "percent_of_modes": [0, 1, 6, 10, 13, 7, 6, 10, 6, 0, 0, 0, 6, 7, 11, 11, 6, 1]}, "mean_frequency_cm-1": 233, "mean_frequency_by_element_cm-1": {"Si": 323, "As": 166}, "debye_temperature_of_the_mean_frequency_K": 448, "widest_gap_cm-1": 95, "branch_groups": [{"branches": 12, "range_cm-1": [0, 223], "kinetic_energy_percent": {"As": 87, "Si": 13}}, {"branches": 2, "range_cm-1": [318, 329], "kinetic_energy_percent": {"Si": 76, "As": 24}}, {"branches": 7, "range_cm-1": [338, 436], "kinetic_energy_percent": {"Si": 84, "As": 16}}], "zero_point_energy_meV_per_atom": 43.4, "vibrational_free_energy_meV_per_atom": {"50 K": 43, "100 K": 40, "200 K": 25, "298 K": 1, "600 K": -114, "1000 K": -324}, "vibrational_entropy_J_per_K_mol_atoms": {"50 K": 2.6, "100 K": 8.5, "200 K": 19.5, "298 K": 27.8, "600 K": 44.1, "1000 K": 56.5}, "isochoric_heat_capacity_J_per_K_mol_atoms": {"50 K": 5.5, "100 K": 12.1, "200 K": 19.3, "298 K": 22.0, "600 K": 24.1, "1000 K": 24.6}, "isochoric_specific_heat_at_298_K_J_per_g_K": 0.401, "mean_on_site_force_constant_N_per_m": {"Si": 190, "As": 157}, "rms_displacement_along_one_axis_at_298_K_Å": {"Si": 0.087, "As": 0.089}, "rms_displacement_along_one_axis_at_0_K_Å": {"Si": 0.049, "As": 0.042}}, "structure": {"cell": {"a": 5.328}, "sites": [["Si", "3c", 0, 0.5, 0.5], ["As", "4e", 0.224, 0.224, 0.224]], "relaxed_in": "r²SCAN", "starting_structure": "a calculated one from the Materials Project"}, "ground_state": {"method": "r²SCAN", "program": "dft", "energy_above_hull_meV_per_atom": 68, "magnetic_order": "none"}, "notes_on_the_results": {"notes": ["The zone's boundary is listed only where a wave doubles the cell. The softest mode there has 79% of its kinetic energy on As and 21% on Si.", "The remaining notes are on the crystal's structure and ground state.", "At its size, the gap in r²SCAN is typically 20 to 40% too narrow, by our tests, and can be under half the real one."]}, "run_times": {"this_property": ["r²SCAN single point (7 atoms, 432 k-points): 13 s on 4 vCPUs (AMD EPYC).", "r²SCAN single point, 18 runs: from 14 s (7 atoms, 432 k-points) to 58 s (28 atoms, 108 k-points) on 16 vCPUs (AMD EPYC), summing to 9.0 min.", "r²SCAN DFPT permittivity and Born charges with their ground state (7 atoms, 256 k-points, 2,048-point k-mesh for the density and further k-points of its own for the field's response): 73 s on 4 vCPUs (Intel Xeon Platinum 8488C).", "phonopy, phonon spectrum and thermal properties from given force constants (7 atoms): 2 s on 4 vCPUs (AMD EPYC).", "phonopy, phonon density of states from given force constants (7 atoms): 2 s on 4 vCPUs (AMD EPYC).", "phonopy, phonon dispersion from given force constants (7 atoms): 2 s on 4 vCPUs (AMD EPYC).", "Together these used 2.5 vCPU-hours."]}}